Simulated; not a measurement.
{"formula": "Cu2MgSiTeSe3", "space_group": "Cm", "property": "large polarons", "method": {"name": "r²SCAN, by Fröhlich's model and Feynman's solution of it, from the band masses, the Born charges and the vibrations at Γ", "program": "dft", "known_error": "In our tests on six simple semiconductors and halides, the electrons' coupling lay within 20% of the value that follows from measurements in five (listed by Devreese, arXiv:cond-mat/0004497) and was half of it in CuCl (whose measured phonon we took from memory), and holes, edges of d or f bands and compounds of Pb, Bi or Po weren't tested."}, "notes": ["Spin–orbit coupling is left out. Where an edge is made of the levels of Te or Se, other than s levels, it can change that carrier's mass severalfold, and the other values change with the mass.", "Masses are in electron masses, at the polar phonons' energy from each band edge, and α is the Fröhlich coupling. The model leaves out short-range forces, which can trap a carrier whatever its α.", "Here k is in the reciprocal vectors of the cell that is given.", "The remaining notes are on the crystal's structure and ground state.", "r²SCAN puts Cu's and Ag's filled d levels too high, so such a compound's gap is typically 0.6 to 1.1 eV too narrow, and can close."], "caution": "Some of these results are doubtful; see the notes after them.", "structure": {"cell": {"a": 8.221, "b": 8.182, "c": 6.846, "beta": 125.95}, "sites": [["Cu", "4b", 0, 0.2374, 0], ["Mg", "2a", 0.4959, 0, 0.4671], ["Si", "2a", 0.9797, 0, 0.4823], ["Te", "2a", 0.3571, 0, 0.7535], ["Se", "2a", 0.885, 0, 0.7397], ["Se", "4b", 0.3611, 0.2746, 0.2292]], "relaxed_in": "r²SCAN", "starting_structure": "a calculated one from the Open Quantum Materials Database"}, "values": {"electron_frohlich_coupling": 0.222, "electron_polaron_binding_meV": 7.8, "electron_polaron_mass_m_e": 0.18, "hole_frohlich_coupling": 0.462, "hole_polaron_binding_meV": 16, "hole_polaron_mass_m_e": 0.66, "mean_longitudinal_polar_phonon_meV": 35}, "ground_state": {"method": "r²SCAN", "program": "dft", "energy_above_hull_meV_per_atom": 49, "magnetic_order": "none"}, "notes_on_the_results": {"notes": ["ε∞ is 7.74 and ε₀ is 9.79, and 1/ε∞ − 1/ε₀, as a mean over directions, is 0.0271. The longitudinal polar modes that screen most lie between 21 and 51 meV.", "Electrons, at Γ: the conductivity mass is 0.17, and α uses ⟨√m⟩² = 0.17. Summed over the polar modes, α is 0.22, and with a mean phonon of 35 meV the length √(ħ/2mω) is 25.6 Å. The polaron is bound by 7.8 meV, and its mass is 0.18.", "Holes, at Γ: the conductivity mass is 0.59, and α uses ⟨√m⟩² = 0.72. Summed over the polar modes, α is 0.46, and with a mean phonon of 35 meV the length √(ħ/2mω) is 12.4 Å. The polaron is bound by 16.1 meV, and its mass is 0.66. With the band's anisotropy, the coupling adds to the polaron's mass, to first order, as α = 0.67 would in a round band. By direction and band, the masses run from about 0.18 to 4.0 or more, so one mass stands for them only roughly. Another valley at the zone-boundary point k = (1, 0, −0.5), 0.14 eV further from the gap, is left out.", "Each band within 0.12 eV of an edge is calculated out to 0.4 Å⁻¹ from it, and interpolated smoothly between the calculated directions. The conductivity mass is from the carriers' mean squared speed in those bands, by Boltzmann's weights. Their kT is set to two fifths of the phonons' energy, so that a parabolic band's current would be carried at that energy.", "For the coupling and the range of masses, a band is taken as a parabola in each direction, which understates α and the polaron's mass where it flattens further out. Where it doesn't reach the phonons' energy, the parabola is fitted where it comes nearest to that, and is rough. In the coupling, a split-off band counts by its Boltzmann factor at 300 K, or is left out if it's over 0.04 eV away and flat in some direction. A polaron's mass is the conductivity mass times the factor that Feynman's whole solution gives for the ellipsoid that best fits its band.", "With so narrow a calculated gap, ε∞ and a light band's mass can be far off, and the polarons' values with them."]}, "run_times": {"this_property": ["r²SCAN DFPT Γ-point phonons, permittivity and Born charges with their ground state (8 atoms, 128 k-points, 432-point k-mesh for the density and further k-points of its own for the field's response): 2.3 min on 16 vCPUs (AMD EPYC).", "r²SCAN single point with band energies, 4 runs (8 atoms, 60 k-points): from 11 s (bands at 5 k-points) to 34 s (bands at 105 k-points) on 4 vCPUs (AMD EPYC), summing to 81 s.", "Together these used 42 vCPU-minutes."]}}